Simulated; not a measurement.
{"formula": "BaBi2B4O10", "space_group": "P2_1/c", "property": "point defect", "of": {"defect": "B vacancy", "site": ["B", "4e", 0.1971, 0.1292, 0.659]}, "method": {"name": "r²SCAN supercell at one k-point, searched from several starting structures in PBEsol, corrected for its size, and set against HSE06's band edges", "program": "VASP 6.6.1, with our DFT code for the band edges and the permittivity, and pydefect 0.10.1 for the correction"}, "notes": ["The remaining notes are on the crystal's structure and ground state.", "With spin–orbit coupling a gap in r²SCAN is usually too narrow, so it needn't be nearer the real one than the gap without."], "caution": "Some of these results are doubtful; see the notes after them.", "structure": {"cell": {"a": 10.173, "b": 6.392, "c": 12.491, "beta": 102.99}, "sites": [["Ba", "4e", 0.1276, 0.0936, 0.3765], ["Bi", "4e", 0.273, 0.6493, 0.6283], ["Bi", "4e", 0.4834, 0.178, 0.6169], ["B", "4e", 0.0063, 0.1094, 0.1048], ["B", "4e", 0.1971, 0.1292, 0.659], ["B", "4e", 0.2166, 0.5842, 0.3276], ["B", "4e", 0.3879, 0.2049, 0.8297], ["O", "4e", 0.0556, 0.5818, 0.6374], ["O", "4e", 0.0889, 0.2353, 0.5766], ["O", "4e", 0.1264, 0.6641, 0.3996], ["O", "4e", 0.1323, 0.0083, 0.73], ["O", "4e", 0.2733, 0.5024, 0.0966], ["O", "4e", 0.2874, 0.7272, 0.7982], ["O", "4e", 0.2889, 0.2124, 0.2257], ["O", "4e", 0.313, 0.0653, 0.8885], ["O", "4e", 0.4385, 0.124, 0.4054], ["O", "4e", 0.4959, 0.0965, 0.7901]], "relaxed_in": "r²SCAN", "starting_structure": "a calculated one from the Materials Project"}, "values": {"host_band_gap_eV": 4.7, "stable_charges": [3, 2, 1, -1, -3], "further_charges_may_be_stable": true, "transition_levels": [{"charges": "+3/+2", "above_valence_band_eV": 0.23, "below_conduction_band_eV": 4.47}, {"charges": "+2/+1", "above_valence_band_eV": 0.61, "below_conduction_band_eV": 4.09}, {"charges": "+1/-1", "above_valence_band_eV": 1.13, "below_conduction_band_eV": 3.57}, {"charges": "-1/-3", "above_valence_band_eV": 2.15, "below_conduction_band_eV": 2.55}], "formation_energy_with_fermi_level_at_valence_band_top_eV": {"+3": 2.29, "+2": 2.52, "+1": 3.13, "0": 4.34, "-1": 5.4, "-2": 7.65, "-3": 9.7}, "formation_energy_with_fermi_level_in_mid_gap_eV": 2.65, "growth_for_these_energies": {"favours_the_defect": "most", "chemical_potentials_from_elements_at_0_K_eV": {"B": -5.22}, "in_equilibrium_with": ["O₂ gas at 1000 K and 1 bar", "solid Bi₂O₃ from the Materials Project", "solid BaBiO(BO₃) from the Materials Project"]}, "opposite_growth": {"chemical_potentials_from_elements_at_0_K_eV": {"B": -3.07}, "in_equilibrium_with": ["elemental Bi", "solid BaB₄O₇ from the Materials Project", "solid BiB₃O₆ from the Materials Project"], "adds_to_formation_energy_eV": 2.15}, "unpaired_electrons": {"+3": 0, "+2": 1, "+1": 0, "-1": 0, "-3": 0}}, "ground_state": {"method": "r²SCAN", "program": "our DFT code", "energy_above_hull_meV_per_atom": 0, "magnetic_order": "none"}, "notes_on_the_results": {"notes": ["Charges from +3 to −3 were calculated, in a supercell of 136 atoms whose images lie 12.0 Å apart. There, at one mean-value k-point, away from Γ, VASP relaxed 56 defect structures with PBEsol, and then, with r²SCAN, the best at each charge that the defect held. A relaxation stops, often at its first step in the second functional, once it is predicted to gain under 4 meV more in the first or 8 meV in the second, and that gain is counted. One that runs out of steps may have up to 50 meV left. The size correction (after Kumagai and Oba) uses a static permittivity of 11.1 to 16.0 by axis. Of three sites it is on the one that is lowest at a charge of −3, by 0.27 and 0.94 eV in PBEsol. Its other charges were started only there, and on another site its levels may differ. Of the four sites that B has, only three were calculated.", "Aligned by the mean electrostatic potential, HSE06's valence-band top lies 0.59 eV below r²SCAN's, and its conduction-band bottom 0.22 eV above r²SCAN's, whose gap is 3.89 eV with the supercell's settings. These values leave out spin–orbit coupling, which narrows the ground state's gap by 0.41 eV. Unless it is said below, a deep level stays put while those edges move, so its depth changes by that edge's shift.", "The level (+1/−1) takes more than one electron at once, but there the charge 0 lies 0.07 eV higher, so near that a negative U isn't shown. The level (−1/−3) takes more than one electron at once (negative U), and there the charge −2 lies 0.10 eV higher.", "At a charge of −3, its 4 nearest O (at first 1.44 to 1.50 Å away) move by 0.2 to 0.7 Å outwards. At a charge of −1, its 4 nearest O (at first 1.44 to 1.50 Å away) move by up to 0.5 Å outwards and 0.1 Å inwards, and two O have formed a bond of 1.48 Å. At a charge of +1, one O atom nearby moves 1.2 Å, into the empty site, and then has 2 O at 1.44 Å, while one other O atom moves 0.8 Å away from the site. At a charge of +2, with one unpaired electron and 75% of the atoms' spin on two O, one O atom nearby moves 1.4 Å, into the empty site, and then has 2 O at 1.39 to 1.43 Å. At a charge of +3, one O atom nearby moves 1.6 Å, into the empty site, and then has 2 O at 1.39 to 1.45 Å, while one other O atom moves 1.1 Å towards the site, and 4 atoms have between them formed 3 O–O bonds of 1.39 to 1.45 Å.", "At a charge of −1 the defect can capture an electron from the conduction-band bottom, which frees 2.45 eV. Its luminescence isn't settled, since with the atoms held the charge of −2 didn't stay on the defect, so these numbers are only for information. The atoms then move, by 6.5 amu^½ Å in mass-weighted distance, and give 2.79 eV to phonons, which is more than that, so it gives off no light. Of that relaxation, 0.16 eV is the correction for the cell's size, mostly for the ions' polarisation beyond it. The motion and its forces are only those within the cell. By the forces that set off that motion, the phonons' mean energy is 14 meV, and so the Huang–Rhys factor is 202. The two states' parabolas cross 0.01 eV up, which is the classical barrier to capture without light. Any error in HSE06's gap passes into these energies. This capture is at the level (−1/−2), 2.25 eV above the valence-band top and 2.45 eV below the conduction-band bottom. That isn't among the levels above, since the state at a charge of −2 misses being stable by 0.10 eV where it comes nearest. In that state, with one unpaired electron and 71% of the atoms' spin on one O, its 4 nearest O (at first 1.44 to 1.50 Å away) move by 0.1 to 0.6 Å outwards.", "At a charge of −1 or above, the vacancy's holes can bond the anions around it in many ways. So further starting structures brought those anions together, or moved one towards the empty site. The most promising new structures, if any, were also relaxed in r²SCAN, and count where it finds them clearly lower. A still lower one isn't ruled out. That near the valence-band top, and at so high a charge, (+3/+2) may not lie in the gap at all, given the error of the correction for the cell's size.", "O₂ is taken as no richer than at 1000 K and 1 bar, and all else is at 0 K. With the Fermi level less than 1.46 eV below the conduction-band bottom its energy is below zero, so it would form until it had pushed the Fermi level back.", "The level (+3/+2) lies inside r²SCAN's own valence band, and would leave the gap if it moved with that edge to HSE06's. By this method, the last hole at a charge of +3 and +2 is bound hardly more deeply, if at all, than one that traps itself in the perfect crystal, which gains 0.51 eV with its self-interaction avoided. So it may belong or pass to the host, and those charges may not be stable. Only the nearest neighbours are listed, so longer bonds may be left out. In such a compound of Bi, HSE06's gap may be too wide as well as too narrow, and the levels' depths err with it. The edges' error also passes into the formation energies of charged states, and of those with a shallow or localised carrier.", "The remaining notes are on the crystal's structure and ground state.", "The ground state's band edges weren't searched for again with spin–orbit coupling, so its gap with that may be too wide.", "Without spin–orbit coupling, a wide gap in r²SCAN of an oxide of Bi is typically within about 10% of the measured edge of absorption."], "on_the_method": {"known_error": "This sort of defect wasn't checked systematically, but donors' levels deeper than 0.1 eV were 0.4 eV from measured ones on average, and anion vacancies' 0.6 eV; formation energies were 0.5 eV off for Schottky and Frenkel pairs, nearly all in halides, and a like calculation of neutral oxygen vacancies was 0.8 eV off."}}, "run_times": {"this_property": ["Our DFT code, r²SCAN single point (68 atoms, 18 k-points): 20 s on 16 vCPUs (AMD EPYC).", "Our DFT code, HSE06 single point with band energies (68 atoms, 12 k-points, bands at 2 k-points): 6.1 min on 32 vCPUs (AMD EPYC).", "Our DFT code, r²SCAN single point with band energies (68 atoms, 30 k-points, bands at 4 k-points): 18 s on 16 vCPUs (AMD EPYC).", "Our DFT code, r²SCAN DFPT Γ-point phonons, permittivity and Born charges with their ground state (68 atoms, 18 k-points, further k-points of its own for the field's response): 7.0 min on 16 vCPUs (AMD EPYC).", "pydefect, finite-size charge corrections, 70 runs: 2 to 4 s each on 4 vCPUs, summing to 2.8 min.", "Its runs, timed or not, include those on the perfect crystal, and any on an element, but not those behind its hull of competing phases."]}}